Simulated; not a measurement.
{"property": "adsorption energy", "adsorbate": "Cu(hfac)2", "adsorbate_name": "bis(hexafluoroacetylacetonato)copper", "adsorbate_formula": "C10H2CuF12O4", "surface": "α-cristobalite SiO₂(101) with 4.9 single silanols per nm²", "series": ["Adsorption of compounds of Cu on α-cristobalite SiO₂(101) with 4.9 single silanols per nm², changing the ligands"], "definition": "The energy of the slab with one adsorbate, less those of the relaxed clean slab and the free adsorbate, so that a negative one means binding. It has no zero-point, thermal or spin–orbit term.", "method": "Plane-wave PAW DFT, with a dipole correction and Gaussian smearing of 0.01 eV, extrapolated to none. r²SCAN+rVV10 relaxed the slabs at a cutoff of 570 eV with the Γ point. rev-vdW-DF2, RPBE-D3, HSE06-D3 and ωB97M-V are self-consistent single points on those structures, at 510 eV (570 for ωB97M-V). D3 is the dftd3 library's, with zero damping for RPBE and Becke–Johnson damping for HSE06. The free adsorbate is in a box, at Γ, relaxed from a conformer that the learned potential OrbMol chose. The DFT code's cutoffs are the middle of a smooth edge, and its single points have its search for lower electronic states. Its runs with the adsorbate are spin-polarised, with the total moment held.", "slab": "The slab was cut from the bulk crystal, with two sheets of tetrahedra. Its lowest layers are held at the bulk's places, and their cut bonds are capped with H. Its top was annealed with the learned potential PET-MAD-S 1.6, and r²SCAN+rVV10 then chose among several forms. Its cell has 64 O, 32 Si and 16 H, and one adsorbate on one side, which is 0.61 per nm².", "search": "The learned potential PET-MAD with D3 and another learned potential proposed poses from 240 starts and 62 further moves. DFT took a few steps in 10 trials, and went on to relax 4. The search was for the whole molecule, and didn't look for its reactions, whose products may lie much lower. Starts were put in contact, so a barrier may lie between the gas and a structure here.", "known_errors": "Against 14 measured energies of small molecules on hydroxylated silica, r²SCAN+rVV10 failed our check. It missed them by 0.51 eV on average (95% of their mean), mostly binding too strongly, and changes between like cases by 0.30 eV (326%). The other methods' errors in the energies were 83% in rev-vdW-DF2, 78% in RPBE-D3, 101% in HSE06-D3 and 93% in ωB97M-V. All but one of those cases set a powder against the best site of a small patch of glass, which has deep hollows and strained Si. They leave out additions across a Si–O bond, by a rule made after the first results. On quartz, the one crystal, r²SCAN+rVV10's error was 5%. None of those adsorbates had Cu or F. In 76 adsorptions of molecules on silicon and, less often, its oxide and nitride, mostly weak ones, the mean differences from our values corrected to CCSD(T) were 8% (0.05 eV) for r²SCAN+rVV10, 10% for rev-vdW-DF2, 12% for ωB97M-V, 15% for RPBE-D3 and 17% for HSE06-D3. In 70 random cases, two searches that were at least as thorough as this one differed by over 0.05 eV in five (by up to 1.2 eV, or about 50%), and in a sixth only one of them found a minimum with the molecule whole. So a lower structure is missed in a few per cent or more. In 25 cases, 1.3 to 2 times the area moved the energy by 0.02 eV on average (1%), and 0.19 at most. In 27 cases on nine crystalline faces, a slab half as thick again moved it by 0.01 eV on average (1%) and 0.08 at most, but on rutile TiO₂(110) the thickness moved it by up to 0.3 eV (12%).", "adsorption_energy_eV": {"r²SCAN+rVV10": -1.29, "rev-vdW-DF2": -0.99, "RPBE-D3": -0.87, "HSE06-D3": -1.15, "ωB97M-V": -1.32}, "agreement": "The 5 functionals agree on the sign. They span 0.45 eV, or 35% of r²SCAN+rVV10's value.", "log10_of_the_desorption_rate_per_s": {"about": "Only an estimate, which takes the binding energy for the barrier. Its prefactor of 1e16 per second is assumed, and could be off by two or three powers of ten. Each 0.1 eV of error in the energy is about another, and r²SCAN+rVV10 mostly binds too strongly, so the true rate is probably higher, and may lie outside the range. A reaction may come first.", "150 °C": {"r²SCAN+rVV10": 1, "range_over_the_functionals": [0, 6]}, "300 °C": {"r²SCAN+rVV10": 5, "range_over_the_functionals": [4, 8]}}, "in_r²SCAN+rVV10": {"geometry": {"about": "A bond here is a distance within 0.4 Å of the sum of two covalent radii, or 0.3 Å with H.", "binding": "Its Cu is bonded to 1 O of the surface. It accepts 1 hydrogen bond.", "bonds_to_the_surface": {"adsorbate Cu (which had bonds to 4 O) to surface O (which had bonds to 1 H and 1 Si)": {"ang": [2.37], "bond_index_ICOBI": [0.07]}}, "hydrogen_bonds_ang": [{"surface O–H···F": 2.17}], "height_of_its_lowest_F_over_the_outermost_O_ang": 0.67, "its_most_changed_bonds_free_and_adsorbed_ang": {"Cu–O": [[1.906, 1.94], [1.906, 1.925], [1.906, 1.924], [1.906, 1.92]], "C–F": [[1.339, 1.355], [1.337, 1.323], [1.337, 1.349], [1.337, 1.348]]}, "largest_move_in_the_slab_but_for_H_ang": {"O": 0.35}, "shortest_distance_to_its_periodic_images_ang": 3.58}, "parts_of_the_energy_eV": {"straining_the_slab": 0.19, "straining_the_adsorbate": 0.12, "between_its_periodic_images_without_the_slab": -0.05, "joining_the_two_in_those_shapes": -1.55}, "rVV10's_term_within_the_whole_eV": -0.76, "bader_charges_e": {"net_on_the_adsorbate's_atoms": -0.06, "at_its_closest_bonds_before_and_after": {"adsorbate Cu (which had bonds to 4 O)": [1.24, 1.27], "surface O (which had bonds to 1 H and 1 Si)": [-1.45, -1.46]}}, "dipole_of_the_free_adsorbate_debye": 0.0, "shift_of_the_vacuum_level_on_adsorption_eV": 0.04, "moments_muB": {"free_adsorbate": 1.0, "clean_slab": 0.0, "slab_with_the_adsorbate": 1.0, "of_which_on_the_adsorbate_by_hirshfeld": 0.99}, "other_relaxed_structures": [{"binding": "Its Cu is bonded to 1 O of the surface. It accepts 3 hydrogen bonds.", "closest_bonds": ["adsorbate Cu (which had bonds to 4 O) to surface O (which had bonds to 1 H and 1 Si), 2.35 Å"], "energy_from_the_same_zero_eV": -1.29}, {"binding": "Its Cu is near enough to the surface's O for a long or partial bond. It accepts 1 hydrogen bond.", "closest_bonds": ["adsorbate Cu (which had bonds to 4 O) to surface O (which had bonds to 1 H and 1 Si), 2.61 Å"], "energy_from_the_same_zero_eV": -1.28}, {"binding": "Its Cu is near enough to the surface's O for a long or partial bond. It accepts 2 hydrogen bonds.", "closest_bonds": ["adsorbate Cu (which had bonds to 4 O) to surface O (which had bonds to 1 H and 1 Si), 2.52 Å"], "energy_from_the_same_zero_eV": -1.2}], "structure": {"about": "In Å, from the slab's nearest atom, with z along the outward normal.", "cell_ang": [[12.857, 0.0, 0.0], [-2.052, 12.692, 0.0], [0.0, 0.0, 32.0]], "adsorbate": ["Cu -6.02 -2.40 1.82", "F -1.70 -2.15 0.22", "C -1.87 -1.81 1.51", "F -1.04 -0.76 1.74", "F -1.47 -2.81 2.27", "C -3.35 -1.45 1.74", "O -4.08 -2.44 1.95", "C -3.72 -0.11 1.66", "C -5.06 0.27 1.73", "C -5.42 1.76 1.66", "F -5.98 2.02 0.46", "F -6.31 2.08 2.60", "F -4.36 2.56 1.80", "O -6.07 -0.47 1.83", "H -2.97 0.65 1.53", "F -5.42 -6.85 1.71", "C -6.72 -6.57 1.73", "F -7.25 -7.12 2.84", "F -7.30 -7.16 0.67", "C -6.99 -5.05 1.73", "O -5.97 -4.32 1.85", "C -8.32 -4.66 1.65", "C -8.69 -3.32 1.78", "C -10.19 -3.01 1.89", "F -10.94 -3.85 1.17", "F -10.47 -1.76 1.49", "F -10.56 -3.12 3.17", "O -7.93 -2.33 1.92", "H -9.09 -5.41 1.53"], "nearest_atoms_of_the_slab": ["H 0.00 0.00 0.00", "O -5.54 -2.54 -0.50", "H -9.26 -1.66 -0.69", "H -5.47 -3.50 -0.56", "H -4.39 -5.70 -0.42", "O -9.09 -2.60 -0.82", "H -8.45 0.82 0.24", "O -5.24 -5.60 -0.88", "O -7.76 2.54 -1.79", "O -3.46 3.75 -0.81", "O -0.35 -3.94 -1.81", "O 0.05 0.55 -0.79", "H -2.56 3.73 -0.47", "O -5.25 2.73 -2.52", "O -1.58 -0.58 -2.63", "O -6.96 -6.79 -2.55", "O -9.46 -7.01 -1.78", "O -2.94 -4.01 -2.26", "O -9.13 0.71 -0.43", "O -4.08 -0.72 -1.80", "Si -1.64 -4.90 -1.87", "O -2.02 -5.57 -0.44", "Si -6.73 3.34 -2.73", "Si -0.07 -0.18 -2.24", "O 0.77 -1.56 -2.28", "Si -5.42 -6.41 -2.29", "Si -3.69 3.04 -2.26", "Si -8.44 -6.19 -2.73"]}}, "orbital_levels_from_the_vacuum_eV": {"about": "A thin slab's edges differ from a thick crystal's, and may be those of either face. An empty level within 1.2 eV of the vacuum is left out.", "r²SCAN+rVV10": {"clean_slab_over_the_whole_zone": {"highest_filled": -8.31, "lowest_empty": -1.59}, "free_adsorbate": {"highest_filled": -6.61, "lowest_empty": -4.73}, "with_the_adsorbate_on_the_mesh": {"highest_filled": -6.44, "lowest_empty": -4.51, "shares_of_those_on_the_adsorbate": [1.0, 1.0]}}, "HSE06": {"clean_slab_over_the_whole_zone": {"highest_filled": -9.17, "lowest_empty": -1.4}, "free_adsorbate": {"highest_filled": -7.76, "lowest_empty": -3.69}, "with_the_adsorbate_on_the_mesh": {"highest_filled": -7.4, "lowest_empty": -3.51, "shares_of_those_on_the_adsorbate": [0.99, 1.0]}}}, "runs_below": "They are those on the slab with its adsorbate, and any that ran out of memory. The references' had like inputs, and are left out with their warnings. The first steps were stopped after six on purpose, which the DFT code can call a failure.", "run_times": ["relaxations with a learned potential, and not DFT (141 atoms): 80 s on one shared H100.", "search for poses with the learned potential PET-MAD-S 1.6.0 and D3 (141 atoms): 2,592 s on 16 vCPUs (AMD EPYC).", "r²SCAN+rVV10 first steps from several poses in the DFT code, 3 runs (141 atoms): 571 to 1,182 s each on 8 vCPUs (AMD EPYC).", "r²SCAN+rVV10 relaxation, 3 runs (141 atoms): 181 to 697 s each on 8 vCPUs (AMD EPYC).", "run in the DFT code that needed more memory, 5 runs: 48 to 725 s each on 8 vCPUs (AMD EPYC, Intel Xeon).", "r²SCAN+rVV10 relaxation (141 atoms): 203 s on 16 vCPUs (AMD EPYC).", "r²SCAN+rVV10 single point, 4 runs (141 atoms): 158 to 345 s each on 16 vCPUs (AMD EPYC).", "rev-vdW-DF2 and RPBE single points (141 atoms): 326 s on 8 vCPUs (AMD EPYC).", "HSE06 single point (141 atoms): 26 s on one H200.", "ωB97M-V single point (141 atoms): 55 s on one H200."]}